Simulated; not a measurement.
{"formula": "Cs3PaPu3Se8", "space_group": "R-3m", "property": "band gap", "method": {"name": "HSE06, without phonons or spin–orbit coupling", "program": "dft", "known_error": "We have no test on such magnets, and in our tests on four magnetic dioxides of actinides HSE06 missed the measured gap by 0.3 eV on average."}, "notes": ["Spin–orbit coupling, which is left out, splits a partly filled f shell, and may change this gap markedly.", "The remaining notes are on the crystal's structure and ground state.", "Few compounds of Pa have been made, so a missing competing phase is likelier than usual.", "A partly filled 5f shell has several states in r²SCAN, and a calculation can end in one that is up to 0.1 eV per atom above the lowest, with another gap and another ranking of the magnetic orders.", "The ground state's moments on protactinium and plutonium are the spins alone, without the orbital moments that spin–orbit coupling brings. The real moments on protactinium and plutonium, and their order, may be quite different, or they may vanish.", "r²SCAN puts the filled 5f levels of protactinium and plutonium too high and the empty ones too low, so the real gap may be much wider than r²SCAN's.", "r²SCAN+rVV10 can choose the wrong magnetic order, or give one to a crystal that really has none."], "caution": "The crystal's structure or ground state is in some doubt; see the notes after the results.", "structure": {"cell": {"a": 8.561, "c": 25.21}, "sites": [["Cs", "9d", 0.5, 0, 0.5], ["Pa", "3a", 0, 0, 0], ["Pu", "9e", 0.5, 0, 0], ["Se", "6c", 0, 0, 0.2714], ["Se", "18h", 0.1626, 0.8374, 0.0616]], "relaxed_in": "r²SCAN+rVV10", "starting_structure": "a calculated one from the Alexandria database"}, "values": {"band_gap_eV": 1.84, "gap_type": "direct", "valence_top_at": "Γ", "conduction_bottom_at": "Γ", "least_direct_gap_eV": 1.84, "band_gap_with_spin_orbit_eV": null}, "ground_state": {"method": "r²SCAN+rVV10", "program": "dft", "energy_above_hull_meV_per_atom": 2, "band_gap_eV": 0.26, "band_gap_with_spin_orbit_eV": 0.23, "magnetic_order": "ferromagnetic", "kind_of_order_is_decided_in_this_method": false}, "notes_on_the_results": {"notes": ["Both edges belong to the majority spin.", "HSE06 with spin–orbit coupling isn't set up here for magnets. The change that the coupling makes in r²SCAN+rVV10 would leave a gap of 1.81 eV, but what it does to this partly filled shell there needn't hold in HSE06.", "The remaining notes are on the crystal's structure and ground state.", "The magnetic order is undecided, since the lowest states are too close to rank with confidence."]}, "run_times": {"this_property": ["HSE06 single point with band energies (15 atoms, 16 k-points, bands at 2 k-points, spin-polarised): 9.2 min on 16 vCPUs (Intel Xeon).", "HSE06 single point with band energies (15 atoms, 16 k-points, bands at 2 k-points, spin-polarised): 5.7 min on 32 vCPUs (Intel Xeon).", "PBEsol+U single point, 6 runs (15 atoms, 9 k-points, spin-polarised): 24 s to 7.9 min each on 4 vCPUs (Intel Xeon), summing to 30 min.", "PBEsol+U search for the lowest filling of the orbitals (15 atoms, 9 k-points, spin-polarised, light settings): 6.3 min on 4 vCPUs (Intel Xeon).", "Together these used 7.9 vCPU-hours."]}}